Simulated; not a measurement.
{"formula": "B4H10", "space_group": "P2_1/c", "property": "refractive index and optical absorption", "method": {"name": "r²SCAN+rVV10 by independent particles, moved to HSE06's gap, without excitons, local fields, phonons or spin–orbit coupling", "program": "dft", "known_error": "In our tests on three crystals of molecules or rare-gas atoms the refractive index was 6 to 9% too high, partly because their relaxed cells are denser than the measured ones."}, "notes": ["The onsets rest on HSE06's gap, which is too narrow in such crystals, and leave out excitons, which lower a real edge and so take back much of that error, or reverse it. In our two tests, that gap lay 0.3 and 0.4 eV above the measured edge of absorption.", "The remaining notes are on the crystal's structure and ground state.", "In a crystal of molecules, the gap in r²SCAN+rVV10 was typically 35 to 45% narrower than by G₀W₀ in our tests."], "structure": {"cell": {"a": 5.64, "b": 9.886, "c": 8.805, "beta": 112.58}, "sites": [["B", "4e", 0.0694, 0.2083, 0.3918], ["B", "4e", 0.09, 0.5857, 0.2716], ["B", "4e", 0.2509, 0.7318, 0.2689], ["B", "4e", 0.3975, 0.5708, 0.2473], ["H", "4e", 0.0498, 0.565, 0.392], ["H", "4e", 0.0901, 0.1844, 0.5294], ["H", "4e", 0.1124, 0.0734, 0.3561], ["H", "4e", 0.1373, 0.7009, 0.6389], ["H", "4e", 0.192, 0.0156, 0.7336], ["H", "4e", 0.2351, 0.2275, 0.8733], ["H", "4e", 0.3073, 0.6994, 0.8877], ["H", "4e", 0.399, 0.5408, 0.1159], ["H", "4e", 0.4287, 0.0343, 0.1324], ["H", "4e", 0.442, 0.7096, 0.231]], "relaxed_in": "r²SCAN+rVV10", "starting_structure": "a calculated one from the Materials Project"}, "values": {"refractive_index_at_long_wavelengths": 1.63, "electronic_permittivity": 2.64, "refractive_index_at_589_nm": 1.64, "refractive_index_at_589_nm_by_polarisation": {"at 4° from c": 1.61, "along b": 1.66, "nearly perpendicular to the bc plane": 1.66}, "birefringence_at_long_wavelengths": 0.051, "birefringence_at_589_nm": 0.054, "abbe_number": 51, "onset_of_direct_absorption_at_1_per_μm_eV": 7.52, "onset_above_band_gap_eV": 0.26, "onset_of_direct_absorption_at_10_per_μm_eV": 7.65, "direct_absorption_at_589_nm_per_μm": 0, "efficiency_of_an_ideal_solar_cell_0.5_μm_thick_by_direct_absorption_percent": 0.0}, "ground_state": {"method": "r²SCAN+rVV10", "program": "dft", "energy_above_hull_meV_per_atom": 7, "magnetic_order": "none"}, "notes_on_the_results": {"notes": ["Every transition is moved up by 0.90 eV, which makes the least direct gap 7.40 eV, as in HSE06. The band gap in HSE06 is 7.26 eV, and without phonons nothing is absorbed between the two.", "The transition across r²SCAN+rVV10's least direct gap, at Γ, is forbidden or nearly so: its Kane energy 2|p|²/m is under 0.01 eV. The first transition at that point whose mean Kane energy is 1 eV or more lies 0.41 eV higher.", "The polarisations' onsets lie close together: their spread, from where one reaches 1 per μm to where all do, is 0.06 eV.", "Up to 14 eV, the mean ε₂, smoothed by 0.1 eV, has peaks of 3.3 at 9.4 eV and 6.2 at 10.9 eV."]}, "run_times": {"this_property": ["HSE06 single point with band energies (56 atoms, 12 k-points, bands at 7 k-points): 14 s on 16 vCPUs (AMD EPYC).", "r²SCAN+rVV10 single point with independent-particle optics (56 atoms, 40 k-points, 171 bands, k·p interpolation between the k-points): 25 s on 16 vCPUs (AMD EPYC).", "r²SCAN+rVV10 single point with independent-particle optics (56 atoms, 40 k-points, 1 k-point for the optics, 90 empty bands): 16 s on 16 vCPUs (AMD EPYC).", "Together these used 15 vCPU-minutes."]}}